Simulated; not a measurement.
{"formula": "Be2C", "space_group": "Fm-3m", "property": "point defect", "of": {"defect": "Li on Be's site"}, "method": {"name": "HSE06 supercell at one k-point, with the atoms held where r²SCAN left them after a search in PBEsol, and corrected for its size", "program": "VASP 6.6.1, with our DFT code for the band gap and the permittivities, and pydefect 0.10.1 for the correction"}, "notes": ["Charges from +1 to −1 were calculated, in a supercell of 108 atoms whose images lie 9.7 Å apart. There, at one mean-value k-point, away from Γ, VASP relaxed eight defect structures with PBEsol, and then, with r²SCAN, the best at each charge that the defect held. A relaxation stops, often at its first step in the second functional, once it is predicted to gain under 4 meV more in the first or 8 meV in the second, and that gain is counted. One that runs out of steps may have up to 50 meV left. The size correction (after Kumagai and Oba) uses a static permittivity of 14.5.", "Only the nearest neighbours are listed, so longer bonds may be left out.", "A shallow level's depth isn't the hybrid's own, since the model takes its mass and permittivity from the study in r²SCAN.", "The remaining notes are on the crystal's structure and ground state.", "The gap in r²SCAN is typically 20 to 30% too narrow, by our tests."], "caution": "Some of these results are doubtful; see the notes after them.", "structure": {"cell": {"a": 4.321}, "sites": [["Be", "8c", 0.25, 0.25, 0.25], ["C", "4a", 0, 0, 0]], "relaxed_in": "r²SCAN", "starting_structure": "a measured one from the Crystallography Open Database"}, "values": {"host_band_gap_eV": 1.91, "stable_charges": [0, -1], "transition_levels": [{"charges": "0/-1", "above_valence_band_eV": 0.05, "below_conduction_band_eV": 1.86, "kind": "shallow acceptor"}]}, "ground_state": {"method": "r²SCAN", "program": "our DFT code", "energy_above_hull_meV_per_atom": 0, "magnetic_order": "none"}, "notes_on_the_results": {"notes": ["VASP then ran HSE06 on two of the defect's structures and on the perfect cell, with the atoms held. Those are the states that were stable in r²SCAN or might become so, and the hybrid hasn't tested any other charge. The valence-band top is the perfect cell's highest level, moved by r²SCAN's step from its k-point to the true top, and the gap of 1.9 eV is HSE06's by our DFT code.", "As the Fermi level rises through the gap, the defect's charge goes from 0 to −1. (0/−1) is shallow: no deeper state of its hole was found, and a hydrogen-like model with a calculated band mass of 0.74 free-electron masses binds it by roughly 0.048 eV. No positive state was found to be stable in the gap.", "Counting from the valence-band top, the study from r²SCAN's energies, in the same gap, has (0/−1) shallow, about 0.048 eV from the valence-band top by a hydrogen-like model.", "At a charge of −1, it has 4 C at 1.95 Å and 6 Be at 2.14 Å, where Be had 4 C at 1.87 Å and 6 Be at 2.16 Å.", "In HSE06 some of the charge is in a band at a charge of 0, so that state is left out.", "These further numbers aren't settled. A state at a charge of 0 isn't counted, since some of the charge is in a band. If it is counted, then by HSE06's own states, at 0 and −1, (0/−1) lies 0.19 eV above the valence-band top. The energy of so spread a hole depends on the cell. At its one k-point, the perfect crystal's highest filled level lies 0.19 eV below the valence-band top, and the hole gains up to 0.18 eV by exchange with itself."], "on_the_method": {"known_error": "Only two deep acceptors' levels were checked, which were 0.06 and 0.13 eV deeper than measured."}}, "run_times": {"this_property": ["Our DFT code, r²SCAN single point (3 atoms, 432 k-points): 4 s on 4 vCPUs (AMD EPYC).", "Our DFT code, HSE06 single point with band energies (3 atoms, 432 k-points, bands at 1 k-point): 5 s on 16 vCPUs (AMD EPYC).", "Our DFT code, r²SCAN single point with band energies (3 atoms, 10×10×10 k-mesh, bands at 4 k-points): 4 s on 4 vCPUs (AMD EPYC).", "Our DFT code, r²SCAN DFPT Γ-point phonons, permittivity and Born charges with their ground state (3 atoms, 432 k-points, further k-points of its own for the field's response): 6 s on 4 vCPUs (AMD EPYC).", "pydefect, finite-size charge corrections, 8 runs: 2 s each on 4 vCPUs, summing to 16 s.", "Its runs, timed or not, include those on the perfect crystal, and the semilocal search for the defect's structures."]}}